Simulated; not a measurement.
{"formula": "K4SnSiS6", "space_group": "P1", "property": "effective masses", "method": {"name": "r²SCAN+rVV10 without spin–orbit coupling or phonons, as the bare bands' conductivity masses, averaged over each edge's carriers at 300 K", "program": "The DFT code and BoltzTraP2 26.3.1", "known_error": "We have no test on bands as narrow as its holes', whose masses depend strongly on the functional, and whose real carriers often hop as small polarons, while in our tests the electrons' masses of 12 semiconductors were 8% off HSE06's."}, "notes": ["A carrier's mass is the harmonic mean over directions.", "The distance to the next band is the least at one k-point, among the states within 0.1 eV of the edge.", "A density-of-states mass gives the effective density of states at 300 K, and can lie under the conductivity mass where a band isn't parabolic.", "Coordinates of k are in the reciprocal axes of the conventional cell.", "The remaining notes are on the crystal's structure and ground state.", "The gap in r²SCAN+rVV10 is typically 20 to 30% too narrow, by our tests."], "values": {"electron_mass_mₑ": 1.3, "electron_masses_by_direction_mₑ": {"at 10° from c": 0.85, "at 5° from the normal to the bc plane": 1.7, "at 7° from b": 2.2}, "electron_density_of_states_mass_mₑ": 1.2, "effective_density_of_conduction_states_at_300_K_per_cm3": 3.2e+19, "conduction_bottom_at": "Γ", "distance_to_the_next_conduction_band_eV": 0.84, "hole_mass_mₑ": 7.3, "hole_masses_by_direction_mₑ": {"at 5° from [11−1]": 4.1, "at 17° from [1−11]": 10, "at 7° from [1−1−1]": 14}, "hole_density_of_states_mass_mₑ": 9.4, "effective_density_of_valence_states_at_300_K_per_cm3": 7.2e+20, "valence_top_at": "near k = (0.04, 0.39, 0.34)", "distance_to_the_next_valence_band_eV": 0.01}, "structure": {"cell": {"a": 6.626, "b": 7.218, "c": 8.151, "alpha": 74.72, "beta": 71.91, "gamma": 66.56}, "sites": [["K", "1a", 0, 0, 0], ["K", "1a", 0.1807, 0.4104, 0.2538], ["K", "1a", 0.4489, 0.7441, 0.431], ["K", "1a", 0.7489, 0.6588, 0.8114], ["Sn", "1a", 0.4592, 0.2615, 0.8101], ["Si", "1a", 0.7402, 0.1398, 0.4331], ["S", "1a", 0.2525, 0.6026, 0.8415], ["S", "1a", 0.3964, 0.1488, 0.5761], ["S", "1a", 0.4701, 0.0062, 0.0545], ["S", "1a", 0.7276, 0.3653, 0.2118], ["S", "1a", 0.838, 0.2365, 0.6263], ["S", "1a", 0.9318, 0.8369, 0.4031]], "relaxed_in": "r²SCAN+rVV10", "starting_structure": "a calculated one from the Open Quantum Materials Database"}, "ground_state": {"method": "r²SCAN+rVV10", "program": "dft", "energy_above_hull_meV_per_atom": 7, "magnetic_order": "none"}, "run_times": {"this_property": ["r²SCAN+rVV10 single point with band energies, 5 runs (12 atoms, 36 k-points): from 11 s (bands at 169 k-points) to 34 s (bands at 289 k-points) on 16 vCPUs, summing to 2.1 min.", "r²SCAN+rVV10 single point with band energies (12 atoms, 36 k-points, bands at 1 k-point): 20 s on 4 vCPUs (Intel Xeon).", "BoltzTraP2, band interpolation and Boltzmann transport (12 atoms, 5 bands, 507 irreducible k-points): 8 s on 4 vCPUs (AMD EPYC).", "Together these used 35 vCPU-minutes."]}}